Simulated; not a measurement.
{"formula": "CeTe3", "space_group": "Cmcm", "property": "a calculation that gave no result", "of": "relaxed structure and ground state", "method": {"name": "r²SCAN0", "program": "dft", "in_general": "The crystal is relaxed with density functional theory in a plane-wave PAW code, using r²SCAN0, a hybrid of r²SCAN with a quarter of exact exchange, with spin. DFT starts from a learned potential's guess (PET-MAD or PET-OMat) where that lies near the starting structure, and from the starting structure too where the guess goes far. A few collinear magnetic orders are tried wherever a moment survives, and the relaxation keeps the starting symmetry unless such an order lowers it. All this is at 0 K, for perfectly ordered crystals, without zero-point energy, spin–orbit coupling, a Hubbard U or long-range dispersion forces. Here r²SCAN relaxes each crystal first and searches its magnetic orders. r²SCAN0 then relaxes it again on a coarser k-mesh, and its energy is corrected to the usual mesh by the change that r²SCAN shows between the two. In HSE06, where we tested it, that leaves an error of about 2 meV per atom in an insulator, and up to 20 in a metal. Where both functionals give a crystal no moments and a gap of over 0.15 eV, and r²SCAN shows that the coarser mesh displaces its structure, that is corrected in the same way."}, "notes": ["Its times may leave out other runs that it had begun."], "structure": {"relaxed_in": null, "starting_structure": "a calculated one from the Materials Project", "before_relaxation": {"space_group": "Cmcm", "cell": {"a": 4.391, "b": 26.255, "c": 4.393}, "sites": [["Ce", "4c", 0, 0.1689, 0.25], ["Te", "4c", 0, 0.2951, 0.25], ["Te", "4c", 0, 0.5741, 0.25], ["Te", "4c", 0, 0.9261, 0.25]]}}, "notes_on_the_results": {"notes": ["The electrons did not reach self-consistency."]}, "run_times": {"this_calculation": ["r²SCAN single point, 6 runs (8 atoms): from 63 s (48 k-points, spin-polarised) to 5.5 min (120 k-points, spin-polarised, light settings) on 4 vCPUs, summing to 19 min.", "r²SCAN single point, 9 runs (16 atoms, spin-polarised, light settings): from 24 s (60 k-points) to 6.4 min (100 k-points) on 16 vCPUs, summing to 19 min.", "r²SCAN relaxation, 4 runs (spin-polarised): from 1.7 min (8 atoms, 144 k-points, 10 steps) to 37 min (16 atoms, 168 k-points, 4 steps) on 16 vCPUs, summing to 49 min.", "r²SCAN relaxation, 4 runs (16 atoms, spin-polarised): from 27 min (96 k-points, 6 steps) to 90 min (168 k-points, 4 steps) on 32 vCPUs, summing to 4.0 h.", "r²SCAN relaxation, with its SCF unconverged, 4 runs (16 atoms, spin-polarised): from 2.9 min (96 k-points) to 8.2 min (168 k-points) on 16 vCPUs (AMD EPYC), summing to 22 min.", "r²SCAN+U single point, 9 runs (8 atoms): from 26 s (120 k-points, light settings) to 76 s (200 k-points, spin-polarised, light settings) on 4 vCPUs (AMD EPYC), summing to 7.4 min.", "r²SCAN+U single point, 8 runs (spin-polarised): from 21 s (16 atoms, 60 k-points, light settings) to 2.0 min (8 atoms, 495 k-points) on 16 vCPUs, summing to 7.8 min.", "r²SCAN+U search for the lowest filling of the orbitals, 2 runs (8 atoms, 20 k-points, spin-polarised, light settings): 23 to 68 s each on 4 vCPUs (AMD EPYC).", "r²SCAN0 single point, 3 runs (16 atoms, 18 k-points, spin-polarised): 7.8 to 62 min each on 32 vCPUs, summing to 84 min.", "PBEsol+U single point, 4 runs (16 atoms, 9 k-points, spin-polarised): 34 s to 2.6 min each on 4 vCPUs (AMD EPYC), summing to 5.1 min.", "PBEsol+U single point (16 atoms, 9 k-points, spin-polarised): 8.4 min on 16 vCPUs (Intel Xeon).", "PBEsol+U search for the lowest filling of the orbitals, 2 runs (16 atoms, 9 k-points, spin-polarised, light settings): 1.7 to 1.9 min each on 4 vCPUs (AMD EPYC).", "r²SCAN0 single point, with its SCF unconverged, 2 runs (16 atoms, 18 k-points, spin-polarised): 6.0 to 8.1 min each on 32 vCPUs.", "r²SCAN0 relaxation, with its SCF unconverged, 2 runs (16 atoms, 18 k-points, spin-polarised): 6.1 to 13 min each on 32 vCPUs (Intel Xeon).", "Together these used 220 vCPU-hours."]}}